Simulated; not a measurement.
{"formula": "Y2Cr4Si3C3", "space_group": "C2/c", "property": "orbital make-up of the electronic states", "method": {"name": "r²SCAN, with Löwdin's projections of the states", "program": "our DFT code", "known_error": "In our tests on 61 crystals, our DFT code and VASP agreed within 0.05 eV on a centre and 1 point on a share nine times in ten, but another choice of orbitals often changes a share by 10 to 60% of itself, and typically moves a centre by 0.1 eV, or by 0.3 for an early metal's d and 0.7 for a metal's p."}, "notes": ["Our DFT code projects the states on free atoms' orbitals, made orthogonal by Löwdin's method, and our own script averages over energy, so counts and shares are approximate.", "A shell's centre is the mean energy of the middle 80% of its filled states, over all its element's atoms, and its marks are the means around their 10% and 90% points. Its count includes its share of the bonds, so a formally empty shell has one too.", "Energies are from the Fermi level, and states are counted down to −17 eV. A shell may have gaps between its marks, so its centre is a mean and needn't be a level. Weight in a distant band can pull a mark far out, and the centre too.", "Densities of states are of both spins, and are converged to about 5%, except beside narrow peaks and in dips. Those at the Fermi level are averaged over about 0.1 eV, so beside a steep edge they take in its tail.", "The rest of the states lies in shells that aren't named, such as most elements' outer s, or in no orbital, as between the atoms. Most metals' empty p shells aren't projected on, so their neighbours' counts and shares take in part of that weight.", "The d shell of Y is wide enough to take in part of the neighbours' states, so its weight in the filled states and at the Fermi level can be too high.", "The remaining notes are on the crystal's structure and ground state.", "r²SCAN puts the magnetic metals Cr, Fe and Co too low in energy beside many of their compounds, so one that has been made can seem unstable, most of all where that element is among its competing phases.", "r²SCAN can give a metal moments that are too large, or that the real one lacks, and can choose the wrong order."], "values": {"filled_shells": {"Y 4d": {"electrons_per_atom": 2.2, "centre_eV": null, "lower_mark_eV": null, "upper_mark_eV": -0.7}, "Cr 3d": {"electrons_per_atom": 5.0, "centre_eV": -2.5, "lower_mark_eV": -6.0, "upper_mark_eV": -0.5}, "Si 3p": {"electrons_per_atom": 2.9, "centre_eV": null, "lower_mark_eV": null, "upper_mark_eV": -1.4}, "C 2p": {"electrons_per_atom": 3.2, "centre_eV": -3.89, "lower_mark_eV": -5.5, "upper_mark_eV": -1.8}}, "states_at_the_fermi_level_per_eV_per_atom": 0.2, "mean_states_per_eV_per_atom_in_ranges_from_the_fermi_level": {"−1.5 to 0 eV": 0.62, "−0.3 to 0 eV": 0.41, "0 to 0.3 eV": 0.2, "0 to 1.5 eV": 0.51}, "shares_at_the_fermi_level_percent": {"Cr 3d": 60, "Y 4d": 13, "Si 3p": 13, "C 2p": 7, "the rest": 7}, "states_at_the_fermi_level_per_eV_per_atom_of_its_element": {"Y 4d": 0.16, "Cr 3d": 0.36, "Si 3p": 0.1, "C 2p": 0.058}}, "structure": {"cell": {"a": 9.133, "b": 5.281, "c": 13.177, "beta": 103.22}, "sites": [["Y", "8f", 0.0397, 0.0795, 0.8802], ["Cr", "8f", 0.1092, 0.4061, 0.079], ["Cr", "8f", 0.2289, 0.4224, 0.4212], ["Si", "4e", 0, 0.426, 0.25], ["Si", "8f", 0.2467, 0.1637, 0.2502], ["C", "4c", 0.25, 0.25, 0], ["C", "8f", 0.0903, 0.2702, 0.5001]], "relaxed_in": "r²SCAN", "starting_structure": "a calculated one from the Open Quantum Materials Database"}, "ground_state": {"method": "r²SCAN", "program": "our DFT code", "energy_above_hull_meV_per_atom": 64, "magnetic_order": "antiferromagnetic"}, "notes_on_the_results": {"notes": ["Part of Y 4d lies far down, among the s bands, which pull its lower mark down to −10.1 eV, and can pull its centre too, which comes out at −3.72 eV, so neither is given as a value.", "Part of Si 3p lies far down, among the s bands, which pull its lower mark down to −8.8 eV, and can pull its centre too, which comes out at −4.10 eV, so neither is given as a value.", "Within 1.5 eV of the Fermi level the density of states, per eV and atom and averaged over about 0.1 eV, is highest (0.85) at −1.05 eV. It stays above half of that from −1.58 to −0.12 eV, which reaches beyond those 1.5 eV. Within 1.5 eV of the Fermi level it is lowest (0.17) at +0.05 eV."]}, "run_times": {"this_property": ["Our DFT code, r²SCAN single point with density of states (24 atoms, 192 k-points, 1,125-point k-mesh for the density of states, spin-polarised): 7.3 min on 16 vCPUs (Intel Xeon)."]}}